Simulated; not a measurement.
{"formula": "Cs3NaHg2H8", "space_group": "P-3m1", "property": "Bader charges", "method": {"name": "r²SCAN, with Bader's analysis of the density", "program": "our DFT code", "known_error": "In our tests on over 100 crystals, our DFT code's and VASP's mean charges of an element differed by 0.01 e in the median, and by about 0.3 e at most, in perchlorates, where our DFT code's match a calculation with all the electrons."}, "notes": ["Sites are numbered by element in the order of the structure's list, and are given only where an element's atoms differ by 0.05 e or more.", "A Bader charge is not an oxidation state: in a salt it's usually smaller, and in an alloy it also counts how the atoms share the space.", "Our own script averages the atoms' charges, and gives any maximum of the density on a bond between two like atoms of a non-metal or metalloid to those atoms.", "The values leave out spin–orbit coupling.", "The remaining notes are on the crystal's structure and ground state.", "The gap in r²SCAN is typically 20 to 30% too narrow, by our tests."], "structure": {"cell": {"a": 6.351, "c": 8.488}, "sites": [["Cs", "1a", 0, 0, 0], ["Cs", "2d", "1/3", "2/3", 0.3169], ["Na", "1b", 0, 0, 0.5], ["Hg", "2d", "1/3", "2/3", 0.7555], ["H", "2d", "1/3", "2/3", 0.9602], ["H", "6i", 0.1807, 0.8193, 0.6658]], "relaxed_in": "r²SCAN", "starting_structure": "a calculated one from the Alexandria database"}, "values": {"mean_charges_e": {"Cs": 0.8, "Na": 0.84, "Hg": 0.12, "H": -0.43}, "charges_of_unlike_sites_e": {"Cs1": 0.83, "Cs2": 0.78, "H1": -0.34, "H2": -0.46}, "mean_basin_volumes_Å3": {"Cs": 39.5, "Na": 10.9, "Hg": 30.1, "H": 13.4}}, "ground_state": {"method": "r²SCAN", "program": "our DFT code", "energy_above_hull_meV_per_atom": 29, "magnetic_order": "none"}, "run_times": {"this_property": ["Our DFT code, r²SCAN single point with Bader charges (14 atoms, 144 k-points): 24 s on 4 vCPUs (Intel Xeon)."]}}